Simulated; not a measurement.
{"material": "amorphous SiO₂/largely crystalline HfO₂ with an oxide layer of 75% Pb and 25% Ce", "family": "dipole layers between amorphous silica and largely crystalline hafnia", "design": {"dopant": "Pb", "codopant": "Ce", "share": 25}, "added_cations_1e14_per_cm2": {"Ce": 1.81, "Pb": 5.44}, "method": "Learned potentials made this structure. NEP89 quenched the two films, and PET-MAD relaxed them, and then, with every mass set to 25 u, melted the middle of the stack at 5000 K, held it at 3200 K for 4.5 ps, cooled it to 1400 K in 9 ps and then to 100 K, and relaxed it. r²SCAN at 500 eV (PAW, Γ point, dipole correction) then relaxed it for up to 12 steps, towards 0.12 eV/Å. Atoms tagged 0 stayed where the potentials put them, and those tagged 2 moved as one body. The undoped stacks' and crystalline oxides' values were calculated beforehand in the DFT code, with the same PAW files. A threshold shift is the vacuum step of a blank, which is the same stack with a layer of HfO₂, less this stack's.", "check_against_measurements": "This method missed its check: for six elements, differences between mean shifts were 0.32 V off, where 0.25 was allowed and predicting no change gives 0.44. That supports a large change's direction, and not its size. The other quantities are unchecked. No measured shift was compared for Ce. No measured shift was compared for Pb.", "limits": "There is no silicon channel, gate metal or fixed charge, and the layer was put at the interface by hand. The potentials have no explicit long-range electrostatics. PET-MAD's energies favour large dipoles more than r²SCAN's do, so it probably exaggerates differences between layers. The slab's free faces can set its gap. The melt's height is fixed by an assumed volume for each oxide, which the added thickness mostly repeats.", "note": "This is one small glass. Its step scatters from glass to glass by 0.6 to 1.2 V, depending on the layer, so only the mean of many is a prediction. A state's shares are as the DFT code divides it among the atoms, and another division would give other shares.", "zero_of_the_shifts": "The blank only adds HfO₂ to HfO₂, which should shift nothing, yet its vacuum step lies 0.26 ± 0.05 V from that of the stack with no layer, for an unknown cause. So the zero of these shifts is unsure by about that much, and those from the blank were mostly more negative than the measured ones.", "threshold_shift_of_all_cells_V": {"mean": -0.707, "standard_error": 0.065, "cells": 122, "mean_from_the_stack_with_no_layer": -0.448}, "r2SCAN": {"vacuum_step_hafnia_less_silica_eV": -0.271, "slab_gap_eV": 1.396, "highest_filled_state_shares": {"O": 0.75, "Si": 0.02, "Hf": 0.02, "Ce": 0.01, "Pb": 0.2}, "lowest_empty_state_shares": {"O": 0.03, "Si": 0.0, "Hf": 0.0, "Ce": 0.96, "Pb": 0.0}, "threshold_shift_V": -1.624, "largest_force_left_eV_per_angstrom": 0.064, "dopants": {"Ce": {"effective_coordination_number": 5.17, "oxygen_bond_angstrom": 2.267, "share_of_its_oxygens_on_Si": 0.23, "share_of_its_oxygens_on_Hf": 0.77}, "Pb": {"effective_coordination_number": 3.53, "oxygen_bond_angstrom": 2.369, "share_of_its_oxygens_on_Si": 0.59, "share_of_its_oxygens_on_Hf": 0.45}}, "Si_O_Si_bridges": 44, "oxygens_on_one_Si": 9, "O_O_bonds": 0}, "structure_from_the_learned_potentials": {"cell_angstrom": [10.5, 10.5, 30.0], "elements": "O O O O Si Si O Si Si Si Si O O Si O O O O Si O O O Si O O O Si Si O Si Si Si Si O O O O Si O O O Si O Si O O O O Si O O O O O O Si Si O Si O O O O O Si O O O O Si O O Hf O O O O O O O O O O O O O O Hf O Hf O Hf O O Hf O O O O O Hf Hf O Hf O O O O O Hf O Hf Hf Hf O Hf O Hf O Hf O O O O O O Hf Hf Hf O Hf O O O Hf Hf Hf O O O O Hf Hf O Ce O Pb O O Pb O O Pb Pb Pb O Ce O O O O Pb", "tags": "111001101011111101001001001001000101011101111011100000110100111010100101112111121122211222112212121121212222222112221212121211122212112121121112111111111111111111", "positions_angstrom": [[1.202, 3.35, 10.992], [9.265, 4.655, 15.204], [9.397, 2.44, 12.222], [1.158, 9.436, 7.501], [10.282, 9.322, 8.308], [6.385, 10.211, 11.538], [3.803, 10.174, 15.506], [3.871, 9.848, 6.816], [0.507, 2.237, 12.054], [7.702, 5.45, 6.767], [4.212, 0.102, 9.635], [3.984, 6.843, 10.89], [2.134, 8.643, 10.731], [5.196, 4.602, 15.485], [5.647, 5.268, 13.992], [0.638, 0.774, 11.347], [6.388, 6.367, 6.568], [0.144, 8.672, 12.426], [8.786, 3.986, 9.16], [4.925, 8.612, 6.646], [10.168, 4.715, 9.501], [4.45, 1.598, 9.137], [5.206, 7.167, 7.329], [10.118, 10.239, 16.006], [5.641, 7.363, 8.894], [8.546, 9.056, 5.728], [6.764, 5.278, 12.841], [4.771, 2.083, 7.624], [7.656, 3.997, 6.033], [1.162, 4.716, 10.102], [1.164, 9.407, 5.89], [3.706, 4.853, 8.224], [9.131, 0.048, 6.131], [4.858, 4.905, 9.391], [3.899, 6.18, 7.288], [7.921, 3.392, 10.346], [9.299, 10.493, 7.76], [7.862, 2.615, 11.76], [8.024, 6.189, 13.322], [5.659, 10.01, 10.079], [9.624, 7.906, 7.847], [1.017, 9.689, 11.392], [2.394, 7.234, 12.952], [0.968, 7.734, 13.564], [6.976, 1.253, 11.714], [0.422, 7.996, 5.482], [3.35, 0.448, 10.947], [5.106, 9.961, 12.585], [5.292, 6.29, 10.135], [3.931, 3.467, 7.392], [6.352, 2.299, 7.492], [4.395, 0.877, 6.581], [0.125, 0.099, 5.424], [2.744, 9.601, 5.631], [1.235, 8.422, 14.969], [3.619, 0.218, 12.539], [9.46, 7.758, 6.212], [1.265, 2.449, 13.456], [7.792, 2.586, 6.838], [8.871, 6.288, 5.991], [7.538, 9.173, 11.817], [6.351, 5.954, 11.352], [3.63, 4.289, 15.157], [8.246, 1.367, 5.848], [9.131, 6.105, 14.582], [8.867, 2.793, 8.049], [3.896, 1.519, 13.467], [2.251, 5.004, 8.923], [7.91, 5.144, 8.373], [2.497, 7.194, 11.338], [3.472, 9.816, 8.404], [10.4, 9.342, 9.942], [2.028, 2.476, 18.646], [6.237, 0.425, 17.211], [1.306, 9.572, 24.573], [0.074, 6.255, 20.357], [2.956, 4.477, 18.808], [5.424, 9.484, 20.592], [5.385, 6.184, 20.306], [6.548, 6.074, 24.576], [2.898, 9.499, 20.949], [2.653, 7.757, 19.03], [1.62, 7.821, 22.756], [9.364, 9.577, 24.523], [9.36, 6.081, 24.53], [5.842, 1.246, 19.564], [7.834, 7.994, 18.871], [5.401, 0.824, 24.144], [4.151, 4.331, 22.563], [7.993, 6.077, 23.054], [5.263, 8.224, 18.436], [4.24, 7.84, 20.342], [4.15, 0.824, 22.558], [6.876, 4.326, 22.76], [10.496, 8.28, 16.662], [6.875, 0.825, 22.76], [2.907, 6.039, 20.904], [4.106, 6.084, 24.521], [8.361, 4.721, 18.605], [8.633, 2.597, 20.855], [5.405, 4.325, 24.148], [4.224, 0.673, 20.519], [6.875, 7.826, 22.762], [4.22, 4.468, 20.389], [1.624, 0.824, 22.756], [9.403, 0.825, 22.57], [9.362, 2.575, 24.525], [6.549, 9.576, 24.576], [1.621, 4.328, 22.75], [2.738, 9.573, 23.04], [4.108, 9.576, 24.513], [9.419, 0.721, 20.446], [1.522, 9.625, 19.336], [0.158, 0.823, 24.151], [9.402, 4.328, 22.571], [5.4, 7.825, 24.148], [2.967, 0.577, 19.002], [0.159, 4.324, 24.152], [8.068, 9.636, 20.9], [0.156, 7.822, 24.154], [3.244, 2.59, 20.776], [1.305, 6.07, 24.574], [0.122, 9.509, 20.811], [1.305, 2.577, 24.567], [10.418, 8.372, 18.65], [0.558, 3.946, 19.278], [5.571, 2.349, 17.794], [2.741, 6.075, 23.043], [7.991, 9.576, 23.052], [4.108, 2.576, 24.512], [9.35, 4.472, 20.314], [6.549, 2.575, 24.572], [5.548, 5.703, 16.622], [3.717, 2.353, 17.474], [7.993, 2.575, 23.05], [9.288, 7.908, 20.367], [2.74, 2.577, 23.038], [5.673, 3.928, 19.082], [0.575, 1.097, 19.356], [9.403, 7.822, 22.57], [8.145, 6.112, 20.906], [1.556, 5.929, 19.085], [6.716, 9.784, 18.983], [4.15, 7.824, 22.56], [6.761, 6.033, 18.536], [8.479, 0.383, 18.704], [3.3, 3.633, 13.053], [1.369, 6.063, 10.976], [9.018, 7.309, 15.661], [5.772, 0.641, 14.954], [1.774, 9.464, 17.217], [1.01, 6.389, 17.182], [9.195, 1.534, 16.892], [0.99, 4.411, 15.755], [8.86, 7.676, 11.062], [5.954, 3.182, 15.907], [1.847, 0.328, 15.469], [2.197, 10.019, 12.916], [1.069, 2.176, 16.846], [7.098, 3.696, 12.688], [0.03, 6.424, 13.722], [3.712, 7.988, 16.743]]}, "structure_after_r2SCAN": {"cell_angstrom": [10.5, 10.5, 30.0], "elements": "O O O O Si Si O Si Si Si Si O O Si O O O O Si O O O Si O O O Si Si O Si Si Si Si O O O O Si O O O Si O Si O O O O Si O O O O O O Si Si O Si O O O O O Si O O O O Si O O Hf O O O O O O O O O O O O O O Hf O Hf O Hf O O Hf O O O O O Hf Hf O Hf O O O O O Hf O Hf Hf Hf O Hf O Hf O Hf O O O O O O Hf Hf Hf O Hf O O O Hf Hf Hf O O O O Hf Hf O Ce O Pb O O Pb O O Pb Pb Pb O Ce O O O O Pb", "tags": "111001101011111101001001001001000101011101111011100000110100111010100101112111121122211222112212121121212222222112221212121211122212112121121112111111111111111111", "positions_angstrom": [[1.104, 3.373, 10.973], [9.118, 4.838, 15.227], [9.298, 2.47, 12.285], [1.158, 9.436, 7.501], [10.282, 9.322, 8.308], [6.292, 10.246, 11.598], [3.42, 10.518, 15.437], [3.871, 9.848, 6.816], [0.4, 2.272, 12.036], [7.702, 5.45, 6.767], [4.185, 0.108, 9.635], [3.925, 6.866, 10.906], [2.069, 8.662, 10.717], [4.916, 4.844, 15.396], [5.526, 5.397, 13.922], [0.52, 0.831, 11.298], [6.388, 6.367, 6.568], [0.042, 8.747, 12.372], [8.786, 3.986, 9.16], [4.925, 8.612, 6.646], [10.158, 4.751, 9.454], [4.45, 1.598, 9.137], [5.206, 7.167, 7.329], [9.744, 10.548, 15.837], [5.641, 7.363, 8.894], [8.546, 9.056, 5.728], [6.665, 5.327, 12.805], [4.771, 2.083, 7.624], [7.656, 3.997, 6.033], [1.137, 4.744, 10.086], [1.164, 9.407, 5.89], [3.706, 4.853, 8.224], [9.131, 0.048, 6.131], [4.834, 4.921, 9.401], [3.899, 6.18, 7.288], [7.926, 3.408, 10.355], [9.299, 10.493, 7.76], [7.776, 2.648, 11.774], [7.944, 6.233, 13.224], [5.608, 10.006, 10.121], [9.624, 7.906, 7.847], [0.968, 9.752, 11.366], [2.274, 7.336, 12.976], [0.835, 7.86, 13.551], [6.891, 1.291, 11.717], [0.422, 7.996, 5.482], [3.255, 0.461, 10.888], [4.981, 10.029, 12.606], [5.231, 6.322, 10.134], [3.931, 3.467, 7.392], [6.352, 2.299, 7.492], [4.395, 0.877, 6.581], [0.125, 0.099, 5.424], [2.744, 9.601, 5.631], [0.969, 8.658, 14.914], [3.512, 0.311, 12.493], [9.46, 7.758, 6.212], [1.171, 2.49, 13.432], [7.792, 2.586, 6.838], [8.871, 6.288, 5.991], [7.44, 9.207, 11.893], [6.304, 5.993, 11.315], [3.392, 4.483, 14.951], [8.246, 1.367, 5.848], [8.975, 6.254, 14.536], [8.867, 2.793, 8.049], [3.826, 1.684, 13.278], [2.251, 5.004, 8.923], [7.91, 5.144, 8.373], [2.435, 7.238, 11.362], [3.472, 9.816, 8.404], [10.382, 9.382, 9.924], [1.527, 2.86, 18.603], [5.644, 0.739, 17.227], [0.675, 9.967, 24.465], [-0.498, 6.638, 20.278], [2.413, 4.894, 18.698], [4.835, 9.866, 20.518], [4.791, 6.562, 20.264], [5.918, 6.469, 24.467], [2.305, 9.902, 20.846], [2.112, 8.146, 18.95], [0.99, 8.217, 22.648], [8.733, 9.972, 24.415], [8.73, 6.476, 24.422], [5.322, 1.638, 19.56], [7.314, 8.374, 18.764], [4.77, 1.219, 24.036], [3.52, 4.726, 22.455], [7.362, 6.472, 22.945], [4.749, 8.542, 18.395], [3.663, 8.219, 20.274], [3.52, 1.219, 22.45], [6.246, 4.721, 22.652], [10.114, 8.569, 16.547], [6.245, 1.22, 22.651], [2.301, 6.42, 20.803], [3.476, 6.479, 24.413], [7.812, 5.078, 18.517], [8.066, 2.986, 20.735], [4.774, 4.721, 24.039], [3.661, 1.054, 20.427], [6.244, 8.221, 22.654], [3.639, 4.857, 20.303], [0.993, 1.219, 22.648], [8.772, 1.22, 22.461], [8.732, 2.97, 24.416], [5.919, 9.971, 24.467], [0.991, 4.723, 22.642], [2.108, 9.968, 22.931], [3.477, 9.972, 24.404], [8.848, 1.12, 20.33], [0.971, 10.01, 19.232], [-0.472, 1.219, 24.042], [8.771, 4.723, 22.462], [4.77, 8.22, 24.04], [2.425, 0.948, 18.887], [-0.472, 4.72, 24.043], [7.484, 10.031, 20.786], [-0.475, 8.218, 24.046], [2.637, 2.974, 20.643], [0.674, 6.465, 24.466], [-0.458, 9.903, 20.682], [0.675, 2.972, 24.459], [9.912, 8.692, 18.524], [0.026, 4.331, 19.198], [5.107, 2.718, 17.798], [2.111, 6.47, 22.934], [7.36, 9.971, 22.944], [3.477, 2.971, 24.404], [8.802, 4.849, 20.215], [5.919, 2.97, 24.463], [5.125, 5.994, 16.508], [3.265, 2.792, 17.468], [7.362, 2.97, 22.942], [8.738, 8.29, 20.26], [2.109, 2.972, 22.929], [5.136, 4.314, 19.066], [0.013, 1.491, 19.226], [8.773, 8.217, 22.461], [7.553, 6.496, 20.772], [1.005, 6.328, 19.018], [6.178, 10.133, 18.943], [3.52, 8.219, 22.452], [6.211, 6.406, 18.523], [7.945, 0.75, 18.588], [3.178, 3.757, 12.892], [1.35, 6.064, 10.992], [8.73, 7.547, 15.471], [5.489, 0.878, 15.0], [1.322, 9.792, 17.125], [0.61, 6.746, 17.06], [8.828, 1.889, 16.785], [0.861, 4.719, 15.722], [8.749, 7.729, 11.09], [5.639, 3.444, 15.909], [1.433, 0.643, 15.39], [2.077, 10.12, 12.838], [0.677, 2.478, 16.734], [6.982, 3.74, 12.668], [-0.083, 6.535, 13.727], [3.268, 8.326, 16.653]]}, "run_times": ["melt and quench of 2 cells with the learned potential PET-MAD, 64 runs (162 atoms): 2,190 to 7,304 s each on 4 vCPUs (AMD EPYC, Intel Xeon).", "r²SCAN relaxation, 128 runs (162 atoms): 320 to 14,587 s each on 16 vCPUs (AMD EPYC, Intel Xeon).", "HSE06 single point, 3 runs (162 atoms): 591 to 923 s each on 16 vCPUs (AMD EPYC)."]}